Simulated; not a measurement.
{"formula": "SrLaCuTe3", "space_group": "Cmcm", "property": "infrared spectrum", "method": {"name": "r²SCAN+rVV10, from the harmonic vibrations at Γ and the Born charges, with the response to a field in r²SCAN", "program": "dft", "known_error": "In our tests of r²SCAN on 200 measured infrared and Raman lines of 41 crystals, half of the frequencies were within 1.6% and nine in ten within 7%, soft ones worst, but no intensity was compared with a measurement."}, "notes": ["By symmetry, the optical modes are 5Ag + 4B1g + B2g + 5B3g, seen in Raman spectra alone; 6B1u + 6B2u + 4B3u, seen in infrared spectra alone; and 2Au, seen in neither.", "Only a few kinds of bond are examined in naming a mode's motion, so it may also stretch others.", "The lines are at their harmonic, transverse frequencies. Stability away from Γ wasn't calculated. Intensities are areas, averaged over directions and for a mole of the formula as it's written. A relative one has the largest as 100, and is null where symmetry forbids the line. Brackets give the direction of the field that is absorbed. Only the main shares of the kinetic energy are given.", "The values leave out spin–orbit coupling.", "The remaining notes are on the crystal's structure and ground state.", "r²SCAN+rVV10 puts Cu's and Ag's filled d levels too high, so such a compound's gap is typically 0.6 to 1.1 eV too narrow, and can close.", "With spin–orbit coupling a gap in r²SCAN+rVV10 is usually too narrow, so it needn't be nearer the real one than the gap without."], "structure": {"cell": {"a": 4.43, "b": 14.425, "c": 11.858}, "sites": [["Sr", "4c", 0, 0.2481, 0.25], ["La", "4a", 0, 0, 0], ["Cu", "4c", 0, 0.5302, 0.25], ["Te", "4c", 0, 0.9219, 0.25], ["Te", "8f", 0, 0.3545, 0.5773]], "relaxed_in": "r²SCAN+rVV10", "starting_structure": "a calculated one from the Open Quantum Materials Database"}, "values": {"infrared_active_lines": 16, "strongest_line_cm-1": 127, "its_intensity_km_per_mol": 373, "total_intensity_km_per_mol": 1043, "highest_polar_longitudinal_frequency_cm-1": 175, "lines": [{"frequency_cm-1": 31, "symmetry": "B1u (∥ c)", "relative_intensity": 1, "raman_active": false, "kinetic_energy": "Te 46%, La 34%, Sr 20%"}, {"frequency_cm-1": 47, "symmetry": "B1g", "relative_intensity": null, "raman_active": true, "kinetic_energy": "Te 48%, Cu 40%"}, {"frequency_cm-1": 47, "symmetry": "Au", "relative_intensity": null, "raman_active": false, "kinetic_energy": "Te 51%, La 49%"}, {"frequency_cm-1": 48, "symmetry": "B3g", "relative_intensity": null, "raman_active": true, "kinetic_energy": "Te 56%, Sr 30%"}, {"frequency_cm-1": 56, "symmetry": "Ag", "relative_intensity": null, "raman_active": true, "kinetic_energy": "Te 59%, Cu 29%"}, {"frequency_cm-1": 57, "symmetry": "B3u (∥ a)", "relative_intensity": 1, "raman_active": false, "kinetic_energy": "Cu 47%, Te 34%, La 18%"}, {"frequency_cm-1": 61, "symmetry": "B1u (∥ c)", "relative_intensity": 8, "raman_active": false, "kinetic_energy": "Te 55%, La 23%, Cu 21%"}, {"frequency_cm-1": 67, "symmetry": "B2u (∥ b)", "relative_intensity": 9, "raman_active": false, "kinetic_energy": "Te 53%, Cu 23%"}, {"frequency_cm-1": 78, "symmetry": "B3g", "relative_intensity": null, "raman_active": true, "kinetic_energy": "Sr 37%, Cu 32%, Te 31%"}, {"frequency_cm-1": 81, "symmetry": "B1g", "relative_intensity": null, "raman_active": true, "kinetic_energy": "Sr 38%, Te 33%, Cu 29%"}, {"frequency_cm-1": 84, "symmetry": "Ag", "relative_intensity": null, "raman_active": true, "kinetic_energy": "Sr 56%, Te 35%"}, {"frequency_cm-1": 94, "symmetry": "B2u (∥ b)", "relative_intensity": 8, "raman_active": false, "kinetic_energy": "Te 54%, Sr 28%, La 17%"}, {"frequency_cm-1": 95, "symmetry": "B1u (∥ c)", "relative_intensity": 14, "raman_active": false, "kinetic_energy": "Sr 65%, Te 17%, La 16%"}, {"frequency_cm-1": 95, "symmetry": "B3u (∥ a)", "relative_intensity": 0, "raman_active": false, "kinetic_energy": "Sr 52%, La 26%, Cu 19%"}, {"frequency_cm-1": 101, "symmetry": "B2g", "relative_intensity": null, "raman_active": true, "kinetic_energy": "Te 100%"}, {"frequency_cm-1": 107, "symmetry": "B1g", "relative_intensity": null, "raman_active": true, "kinetic_energy": "Te 72%, Cu 28%", "motion": "stretches Cu–Te"}, {"frequency_cm-1": 110, "symmetry": "B3u (∥ a)", "relative_intensity": 0, "raman_active": false, "kinetic_energy": "Te 62%, Cu 22%", "motion": "stretches Cu–Te"}, {"frequency_cm-1": 111, "symmetry": "B2u (∥ b)", "relative_intensity": 12, "raman_active": false, "kinetic_energy": "La 41%, Sr 27%, Cu 22%"}, {"frequency_cm-1": 117, "symmetry": "Au", "relative_intensity": null, "raman_active": false, "kinetic_energy": "La 51%, Te 49%"}, {"frequency_cm-1": 120, "symmetry": "B3g", "relative_intensity": null, "raman_active": true, "kinetic_energy": "Te 82%, Sr 18%"}, {"frequency_cm-1": 122, "symmetry": "B1g", "relative_intensity": null, "raman_active": true, "kinetic_energy": "Sr 50%, Te 47%"}, {"frequency_cm-1": 123, "symmetry": "Ag", "relative_intensity": null, "raman_active": true, "kinetic_energy": "Te 78%, Sr 16%"}, {"frequency_cm-1": 126, "symmetry": "B2u (∥ b)", "relative_intensity": 21, "raman_active": false, "kinetic_energy": "Te 61%, Sr 19%, La 17%"}, {"frequency_cm-1": 126, "symmetry": "Ag", "relative_intensity": null, "raman_active": true, "kinetic_energy": "Te 85%"}, {"frequency_cm-1": 127, "symmetry": "B3u (∥ a)", "relative_intensity": 100, "raman_active": false, "kinetic_energy": "Te 42%, Sr 29%, La 26%"}, {"frequency_cm-1": 128, "symmetry": "B1u (∥ c)", "relative_intensity": 34, "raman_active": false, "kinetic_energy": "Cu 45%, Te 33%, La 20%", "motion": "stretches Cu–Te"}, {"frequency_cm-1": 137, "symmetry": "B3g", "relative_intensity": null, "raman_active": true, "kinetic_energy": "Te 87%"}, {"frequency_cm-1": 141, "symmetry": "Ag", "relative_intensity": null, "raman_active": true, "kinetic_energy": "Cu 56%, Te 44%", "motion": "stretches Cu–Te"}, {"frequency_cm-1": 144, "symmetry": "B3g", "relative_intensity": null, "raman_active": true, "kinetic_energy": "Cu 49%, Te 43%", "motion": "stretches Cu–Te"}, {"frequency_cm-1": 145, "symmetry": "B1u (∥ c)", "relative_intensity": 45, "raman_active": false, "kinetic_energy": "Te 51%, La 41%"}, {"frequency_cm-1": 148, "symmetry": "B1u (∥ c)", "relative_intensity": 2, "raman_active": false, "kinetic_energy": "La 44%, Te 41%"}, {"frequency_cm-1": 151, "symmetry": "B2u (∥ b)", "relative_intensity": 9, "raman_active": false, "kinetic_energy": "Cu 42%, La 29%, Te 27%", "motion": "stretches Cu–Te"}, {"frequency_cm-1": 158, "symmetry": "B2u (∥ b)", "relative_intensity": 14, "raman_active": false, "kinetic_energy": "La 62%, Te 38%"}]}, "ground_state": {"method": "r²SCAN+rVV10", "program": "dft", "energy_above_hull_meV_per_atom": 39, "magnetic_order": "none"}, "notes_on_the_results": {"notes": ["The Born charges, as means over directions and each element's atoms, are 2.84 for Sr, 3.88 for La, 0.50 for Cu and −2.41 for Te. A line's dipole needn't follow from the mean Born charges, since their principal values run from 2.37 to 4.90 for La and from −3.22 to −1.69 for Te."]}, "run_times": {"this_property": ["r²SCAN+rVV10 finite-difference Γ-point phonons with their ground state (12 atoms, 80 k-points): 2.0 min on 16 vCPUs (AMD EPYC).", "r²SCAN DFPT permittivity and Born charges with their ground state (12 atoms, 80 k-points, further k-points of its own for the field's response): 82 s on 16 vCPUs (AMD EPYC).", "Together these used 54 vCPU-minutes."]}}